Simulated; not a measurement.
{"formula": "WMn4Al3", "space_group": "P4/mmm", "property": "relaxed structure and formation energy", "method": {"name": "r²SCAN", "program": "dft", "known_error": "On magnetic metals in our tests, it missed measured formation enthalpies by 0.08 eV per atom and volumes by 2% on average. Its competing phases and elements may have used any of our builds. Put on one zero, their energies agreed within 0.13 meV per atom in nine of ten, but about one magnetic run in fifty ended in another state."}, "notes": ["A learned potential took the relaxation's first steps, and DFT finished it. No distortion of lower symmetry was looked for, except any that an order of spins or orbitals brings, so the crystal may be unstable against one.", "The values with spin–orbit coupling rest on a further run, with no atom moved and the spins started along c. All the others leave it out.", "The hull is built from a list of measured and predicted phases of these elements, in the same method. Most of those were relaxed by a learned potential and then loosely by DFT, which in a few left the potential's cell as it was.", "In our tests the cohesive energies of 22 transition metals missed by 0.4 eV per atom on average, and a compound carries its elements' errors in proportion.", "The states at the Fermi level are averaged over about 0.1 eV.", "A label such as Mn1 counts that element's sites, in the structure's order.", "The formation energy is relative to bcc W, antiferromagnetic δ-Mn (lower in r²SCAN than its usual form) and fcc Al.", "Our list of phases has no other structure of this formula, so none was compared.", "r²SCAN can give a metal moments that are too large, or that the real one lacks, and can choose the wrong order.", "r²SCAN's large moments on Mn made several metals' volumes over 5% too large in our tests."], "structure": {"cell": {"a": 2.959, "c": 12.08}, "sites": [["W", "1a", 0, 0, 0], ["Mn", "2h", 0.5, 0.5, 0.1194], ["Mn", "2h", 0.5, 0.5, 0.369], ["Al", "1b", 0, 0, 0.5], ["Al", "2g", 0, 0, 0.234]], "relaxed_in": "r²SCAN", "before_relaxation": {"source": "a calculated one from the Alexandria database", "space_group": "P4/mmm", "cell": {"a": 2.964, "c": 11.793}, "sites": [["W", "1a", 0, 0, 0], ["Mn", "2h", 0.5, 0.5, 0.1238], ["Mn", "2h", 0.5, 0.5, 0.3728], ["Al", "1b", 0, 0, 0.5], ["Al", "2g", 0, 0, 0.2438]]}}, "values": {"formation_energy_eV_per_atom": -0.148, "energy_above_hull_meV_per_atom": 101, "cohesive_energy_eV_per_atom": 4.11, "band_gap_eV": 0.0, "states_at_fermi_level_per_eV_per_atom": 0.32, "unenhanced_sommerfeld_coefficient_mJ_per_K2_per_mol_of_atoms": 0.75, "density_g_per_cm3": 7.61, "volume_Å3_per_atom": 13.22, "magnetic_order": "antiferromagnetic", "kind_of_order_is_decided_in_this_method": true, "net_moment_μB_per_formula_unit": 0.0, "formation_energy_with_spin_orbit_eV_per_atom": -0.145, "band_gap_with_spin_orbit_eV": 0.0, "states_at_fermi_level_with_spin_orbit_per_eV_per_atom": 0.32, "dimensions_of_bonding": 3, "is_polar": false, "nearest_neighbours_Å": {"Mn–Al": 2.51, "W–Mn": 2.54}, "neighbours": {"W": "8 Mn at 2.54 Å, 2 Al at 2.83 Å and 4 W at 2.96 Å", "Mn1": "4 Al at 2.51 Å, 4 W at 2.54 Å and 6 Mn (1 at 2.88, 4 at 2.96 and 1 at 3.02 Å)", "Mn2": "8 Al (4 at 2.62 and 4 at 2.65 Å) and 5 Mn (4 at 2.96 and 1 at 3.02 Å)", "Al1": "8 Mn at 2.62 Å and 4 Al at 2.96 Å", "Al2": "8 Mn (4 at 2.51 and 4 at 2.65 Å), 1 W at 2.83 Å and 4 Al at 2.96 Å"}, "lowest_mixture_of_other_formulas": [{"formula": "MnAl", "space_group": "P4/mmm", "share_of_atoms": 0.625, "formation_energy_eV_per_atom": -0.324, "structure_is_from": "the Materials Project"}, {"formula": "Mn3Al", "space_group": "I4/mmm", "share_of_atoms": 0.25, "formation_energy_eV_per_atom": -0.186, "structure_is_from": "our own calculations"}, {"formula": "W", "share_of_atoms": 0.125}], "energy_above_that_mixture_meV_per_atom": 101}, "run_times": {"relaxation_and_ground_state": ["The learned potential PET-OMat, first guess at the structure, which DFT may not use (8 atoms): 6 s on 4 vCPUs (AMD EPYC).", "r²SCAN single point, 2 runs (8 atoms, spin-polarised): 22 s (256 k-points, light settings) and 25 s (98 k-points) on 4 vCPUs (AMD EPYC).", "r²SCAN relaxation, 7 runs (spin-polarised): from 12 s (8 atoms, 864 k-points, 4 steps) to 26 s (16 atoms, 210 k-points, 6 steps) on 16 vCPUs (AMD EPYC), summing to 2.1 min.", "r²SCAN single point, 32 runs (spin-polarised): from 9 s (8 atoms, 288 k-points, light settings) to 41 s (16 atoms, 144 k-points, light settings) on 4 vCPUs (AMD EPYC), summing to 13 min.", "r²SCAN single point (16 atoms, 432 k-points, spin-polarised): 20 s on 16 vCPUs (AMD EPYC).", "r²SCAN single point with band energies (8 atoms, 864 k-points, bands at 207 k-points, spin-polarised): 18 s on 16 vCPUs (AMD EPYC).", "r²SCAN single point with density of states (8 atoms, 200 k-points, 1,600-point k-mesh for the density of states, spin-polarised): 12 s on 16 vCPUs (AMD EPYC).", "r²SCAN+SOC single point with density of states (8 atoms, 200 k-points, 1,600-point k-mesh for the density of states): 22 s on 16 vCPUs (AMD EPYC).", "Together these used 1.8 vCPU-hours."]}}